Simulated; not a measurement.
{"formula": "SrCu3Al5", "space_group": "Cmcm", "property": "plasma frequency and Fermi velocity", "method": {"name": "r²SCAN", "program": "The DFT code and BoltzTraP2 26.3.1", "known_error": "In our tests on 28 metals, its plasma frequencies missed the measured ones by 13% in the median and were mostly too high, most of all in the magnets Fe and FeSn, at 1.7 and 2.6 times the measured."}, "notes": ["BoltzTraP2 interpolated the bands from 795 irreducible k-points. The sums over the Fermi surface are at 300 K, without spin–orbit coupling. The plasma frequency is Drude's, unscreened. All electrons are taken to have one mean free path λ, which isn't calculated. Correlations that make electrons heavier are left out."], "structure": {"cell": {"a": 3.998, "b": 12.508, "c": 12.71}, "sites": [["Sr", "4c", 0, 0.1588, 0.25], ["Cu", "4c", 0, 0.8734, 0.25], ["Cu", "8f", 0, 0.3909, 0.5386], ["Al", "4a", 0, 0, 0], ["Al", "8f", 0, 0.1995, 0.5653], ["Al", "8f", 0, 0.441, 0.1492]], "relaxed_in": "r²SCAN", "starting_structure": "a calculated one from the Alexandria database"}, "values": {"plasma_frequency_eV": 4.37, "rms_fermi_velocity_1e5_m_per_s": 6.53, "resistivity_times_mean_free_path_1e-16_ohm_m2": 17.7, "lowest_plasma_frequency_eV": 3.6, "highest_plasma_frequency_eV": 5.34, "resistivity_times_mean_free_path_along_best_axis_1e-16_ohm_m2": 12.6, "resistivity_times_mean_free_path_along_worst_axis_1e-16_ohm_m2": 23.6}, "ground_state": {"method": "r²SCAN", "program": "dft", "energy_above_hull_meV_per_atom": 50, "magnetic_order": "none"}, "notes_on_the_results": {"notes": ["The plasma frequency is 5.34 eV along a, 3.97 along b and 3.60 along c, with a root mean square of 4.37. On their own k-mesh, these sums have 0.30 states per eV and atom at the Fermi level.", "The resistivity times λ is 12.6 × 10⁻¹⁶ Ω m² along a, 21.0 along b and 23.6 along c, with a harmonic mean of 17.7."]}, "run_times": {"this_property": ["r²SCAN single point with band energies, 6 runs (18 atoms, 180 k-points): from 59 s (bands at 124 k-points) to 89 s (bands at 320 k-points) on 4 vCPUs, summing to 7.3 min.", "r²SCAN single point with band energies (18 atoms, 180 k-points, bands at 795 k-points): 4 s on one H100 GPU.", "BoltzTraP2, band interpolation and Boltzmann transport, 4 runs (18 atoms, 8 bands): from 7 s (54 irreducible k-points) to 14 s (795 irreducible k-points) on 4 vCPUs (AMD EPYC), summing to 36 s.", "Together these used 32 vCPU-minutes and 4 s of an H100."]}}